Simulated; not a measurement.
{"title": "Selective deposition: MoCl₅ [molybdenum pentachloride] on a layer of the inhibitor SiMe₂(NMe₂)₂ [bis(dimethylamino)dimethylsilane] on bare Pt(111)", "layer": {"each_molecule_binds_by": "SiMe₂(NMe₂)₂ → SiC₆H₁₇N₂* + ½ H₂", "molecules_in_the_full_cell": 2, "molecules_per_nm2": 1.2, "note": "The layer is taken as given here, whether or not it would form and last at a process's temperature."}, "notation": "A star marks what is bound to the surface, and an inhibitor's group is written as its formula in square brackets.", "series": [{"series": "Selective deposition: MoCl₅ [molybdenum pentachloride] on a layer of SiMe₂(NMe₂)₂ [bis(dimethylamino)dimethylsilane] on each surface", "what_changes": "the surface"}, {"series": "Selective deposition: each precursor on a layer of SiMe₂(NMe₂)₂ [bis(dimethylamino)dimethylsilane] on bare Pt(111)", "what_changes": "the precursor"}, {"series": "Selective deposition: MoCl₅ [molybdenum pentachloride] on a layer of each inhibitor on bare Pt(111)", "what_changes": "the inhibitor"}], "method": {"slab": "The slab was cut from the bulk crystal, with 4 atomic layers. The lowest 2 are held at the bulk's places. Its pattern was then repeated in a wider cell. Learned potentials proposed the layer's packing. For this record DFT relaxed all but the 50 held atoms of the slab's 152 (Pt₁₀₀Si₂C₁₂H₃₄N₄), in a periodic cell of 13.88 by 13.88 Å at 120° (1.67 nm²) that is 25 Å high. Those atoms and that height are the full layer's.", "dft": "Plane-wave PAW DFT, with a cutoff of 570 eV (around which the plane waves fade out), a 2×2 mesh of k-points shifted from Γ by 0.5 and 0.5 of a step, Gaussian smearing of 0.2 eV and a dipole correction. Each gas is one molecule in a box, at the same cutoff. Structures were converged on r²SCAN+rVV10's own forces, to 0.05 eV/Å, or at worst 0.1, unless a doubt says otherwise, by our optimiser, in which a learned potential only chooses the next point. Each energy is then a single point with a search for lower electronic states, magnetic ones included. The values in optB88-vdW and rev-vdW-DF2 are such single points on r²SCAN+rVV10's structures, and not those methods' own minima or saddles.", "search": "The structures were proposed by the potential PET-MAD (PET-MAD-S 1.6, learned from r²SCAN without spin), with D3(BJ) added. For binding, the whole precursor was dropped on the layer from up to 32 starts, and the lowest were briefly annealed with the layer. A reaction's own start counts as bound too, unless the potential's way in to it has a hump that would hinder it. A lower start behind such a hump is noted, or listed as a reaction if it binds by over 1.8 eV. Each search's energies count from the lowest, in DFT, of a few forms of the layer alone, among them any lower one that it had itself made. These reactions were searched, unless a note says otherwise: the sort that is fastest on the clean face and up to two others, at the roomiest places that the layer leaves, and the likeliest of a few sorts of attack on the inhibitor. For each, the precursor was lowered into the layer from up to 32 starts, held with its bonds half made, and annealed. The lowest structures were climbed to saddles, or scanned along those bonds. Where the top was low, the precursor was also drawn back out by stages, to look for a higher point on its way in. DFT then converged the best path's top and its products, but didn't follow the path between them. A saddle has a negative curvature in DFT along the reacting bonds, and may have soft unstable motions besides. Where none was reached, the top is a structure that springs held, without the springs' energy, which can lie above or below the true saddle. Where the way in has a top too, the values are for the one whose free energy at 500 K is estimated to be higher, and each rate takes whichever is higher by its own method and temperature. A second learned potential also annealed some of the best structures, and its structure is used where DFT found that clearly lower. A lower pose or path, or another reaction altogether, may exist.", "states": "All of these are r²SCAN+rVV10's, unless a key names another method. An atom's number is its place in the cell, and a bonded neighbour is any atom within about 1.3 times the sum of the covalent radii, which at a saddle can be a mere contact. Energies count from the surface before the step, with any arriving gas far away. Atoms' moments are Hirshfeld's. The dipole is the whole cell's, and is positive where its positive end is on top. The room above a site is the mean distance to the inhibitors' nearest heavy atom from points 1.5, 3 and 4.5 Å above it, each counted up to 6 Å. Positions are those of the precursor and the atoms that hold it, with the vacuum along +z.", "rates": "Rates are by transition-state theory, from each named method's energies on r²SCAN+rVV10's structures, with a value for each temperature. The spread is the range of the methods' logarithms. rev-vdW-DF2 and optB88-vdW are close kin, so their agreement shows little. Gases are ideal, with their translation, rigid rotation, symmetry number and spin. Vibrations from the clean face are r²SCAN+rVV10's harmonic ones for the same sort of state without the inhibitor, so they leave out any entropy that crowding takes. Estimated vibrations come from a rule of ours, which turns a gas's rigid motions into soft vibrations and is fitted to calculated ones, so their prefactors are only typical ones. On 919 calculated states, most of them outside that fit, it misses the free energy's thermal part by 12% on average (about 13-fold in a rate at 280 °C), and by far more with bulky ligands, so it's shifted to match a like calculated state where there is one. Every site is taken to cover 0.2 nm², to match the calculated one, to ignore its neighbours and to trap each molecule that strikes it while it's empty. Desorption follows from that by detailed balance. “At once” marks a constant over kT/h, about 10¹³ s⁻¹, where this theory fails and no spread is given. A reaction's rate is how fast an unreacted site is converted for good, if that were its only reaction. A product can fall back until its by-product leaves, or until a further step uses it up, which is assumed to take a second. Only the time that a site spends unreacted is counted, so a rate can exceed that step's. The rate includes the wait for a molecule, so it can't exceed the collisions, and methods that all reach that limit may still differ on the barrier. Tunnelling, other conformers and a weakly bound molecule's free gliding are left out, so the spread isn't the whole error. These are single steps on an ideal face, and not rates of growth."}, "known_errors": ["This method's transition states missed our check against measurements: r²SCAN+rVV10 put 18 of 19, mostly of small molecules on silicon and metals, lower against the gas than experiments do, and was off by 0.38 eV on average (76% of their mean size, or 3.7 decades in a rate at 250 °C), and rev-vdW-DF2 by 0.30 eV (59%). A second check judged r²SCAN+rVV10's mean errors by pass marks that we fixed beforehand. Its measurements are mostly of small molecules, and its desorptions mostly of weakly bound ones, near 200 K. The 55 free-energy barriers to desorption from metals were 22% off, mostly too high, which passes, but is no better than guessing one value for all (rev-vdW-DF2 was 30% off, mostly too low, and misses). Without Au and Ag r²SCAN+rVV10's error is 32%, which would miss. The 31 on bare oxides and graphite were 18% off, which passes (rev-vdW-DF2 was 29% off, and misses). The 20 prefactors of desorption were 1.5 decades off, mostly too high, which only just passes, but is no better than guessing one value for all. The 16 free-energy barriers to a first reaction on metals were 26% off, mostly too low, which misses (rev-vdW-DF2 was 26% off, mostly too low, and misses). The 14 free-energy barriers to a layer's decomposition on metals were 51% off, mostly too high, which misses, and is no better than guessing one value for all (rev-vdW-DF2 was 50% off, and misses). The worst was four times too high, in a perfect layer that left its fragments no free site, and 3 more layers gave no value. The 10 chances that a precursor reacts at a collision were 4.2 decades off, too high in 8, which misses, and is no better than guessing one value for all (rev-vdW-DF2 was 4.0 decades off, too high in 8, and misses). About half of those references are our estimates from the dose that saturates a face, whereas the calculation is for its best site. The 12 chances that H₂ or CH₄ reacts at a collision with a metal were 1.6 decades off, too high in 12, which passes (rev-vdW-DF2 was 1.0 decades off, too high in 10, and passes). The 43 full layers' densities were 27% off, which misses. On metals the outcome was right for 42 of 43 molecules that react on heating, and 18 of 27 that leave whole, which misses. Another 5 of its slowest cases hadn't ended. No rate was checked for a precursor of Mo, Ru or Hf, on a native oxide, or for any precursor on a layer.", "The layer is one packing in a small periodic cell, on an ideal slab, and a missing molecule repeats in every cell. A real layer has a range of gaps, and boundaries and dirt, and can spread aside to make room. A co-reactant can also change it, as by hydrolysing a silane's remaining ligands. So these numbers don't say whether a real film grows. No barrier in a layer has been checked against a measurement.", "Forty cases on layers were searched again, from another seed and with twice the effort. In r²SCAN+rVV10, 76 bound states moved by 0.06 eV on average (5% of the binding), and three were lower by 0.2 to 0.9 eV. 126 reactions' tops moved by 0.15 eV (13% of their mean distance from the gas's level): 12 were lower by 0.2 to 1.3 eV, and 14 higher by 0.2 to 1.0. So the fastest rate at 250 °C moved over a hundredfold on 17 of 75 faces. Both searches share their potentials and their rules for sites, and can miss the same path.", "Outside the rates, energies are electronic ones, extrapolated to no smearing, with no zero-point, thermal or entropy terms and no spin–orbit coupling. They hold for this slab and coverage, and the slab's size wasn't varied for this case.", "These are calculated steps on ideal slabs, and no forecast of whether or where a film grows, even where the methods agree. A rule that we built on such steps called 22 of 50 published cases of selective deposition rightly (44%), where always saying “no selectivity” gets 25."], "on_the_full_layer": {"the_layer_alone": {"room_above_the_roomiest_site_Å": 4.3, "work_function_eV": 3.36, "dipole_e_Å": 2.27}, "binding": {"value": {"quantity": "adsorption energy of the whole precursor, which is negative where it binds", "eV": {"r²SCAN+rVV10": -3.72, "optB88-vdW": -3.07, "rev-vdW-DF2": -3.04}, "agreement": "The slab's 3 methods with dispersion agree on the sign, and span 0.68 eV, or 18% of r²SCAN+rVV10's value."}, "held_by": "bonding of its Mo to the face's Pt and bonding of its Cl to the face's Pt", "shortest_distances_Å": {"its Cl to the face's Pt": 2.41, "its Mo to the face's Pt": 2.53}, "height_of_its_Mo_above_the_undisturbed_layer's_highest_heavy_atom_Å": -2.6, "bader_charge_of_the_bound_molecule_e": -0.76, "notes": ["In optB88-vdW the atoms' moments differ much from r²SCAN+rVV10's in the bound precursor.", "In rev-vdW-DF2 the atoms' moments differ much from r²SCAN+rVV10's in the bound precursor."]}, "reactions": [{"sort": "scission of its Mo–Cl bond", "equation": "MoCl₅ → MoCl₄* + Cl*", "outcome": "DFT converged a saddle, which in the learned potential leads from the whole precursor to the products. On the way in between the inhibitors, the potential found no hump that lay above both its own top of the reaction and a level 1.1 eV under the gas.", "values": [{"quantity": "energy of the saddle, from the layer and the gas apart", "eV": {"r²SCAN+rVV10": -3.54, "optB88-vdW": -2.96, "rev-vdW-DF2": -2.87}, "agreement": "The slab's 3 methods with dispersion agree on the sign, and span 0.67 eV, or 19% of r²SCAN+rVV10's value."}, {"quantity": "barrier, from the bound precursor to the saddle", "eV": {"r²SCAN+rVV10": 0.18, "optB88-vdW": 0.11, "rev-vdW-DF2": 0.16}, "agreement": "The slab's 3 methods with dispersion span 0.07 eV, or 39% of r²SCAN+rVV10's value."}, {"quantity": "that top less the same reaction's on the clean face, each from its own reactants apart, in its own cell and at its own best site, which needn't be the same one", "eV": {"r²SCAN+rVV10": -0.44, "optB88-vdW": -0.61, "rev-vdW-DF2": -0.51}, "agreement": "The slab's 3 methods with dispersion agree on the sign, and span 0.17 eV, or 39% of r²SCAN+rVV10's value."}, {"quantity": "reaction energy with all the products on the surface, from the layer and the gas apart", "eV": {"r²SCAN+rVV10": -3.66, "optB88-vdW": -3.1, "rev-vdW-DF2": -3.0}, "agreement": "The slab's 3 methods with dispersion agree on the sign, and span 0.66 eV, or 18% of r²SCAN+rVV10's value."}], "notes": ["In optB88-vdW the atoms' moments differ much from r²SCAN+rVV10's in the reaction's top.", "In rev-vdW-DF2 the atoms' moments differ much from r²SCAN+rVV10's in the reaction's top."], "states": [{"state": "the reaction's top", "energy_eV": -3.54, "lengths_Å": {"Mo153–Cl154": 3.31, "Mo153–Pt85": 2.52, "Cl154–Pt89": 3.45}, "height_of_its_Mo_above_the_undisturbed_layer's_highest_heavy_atom_Å": -2.5, "bonded_neighbours_Å": {"Pt85": "Mo153 2.52, 9 Pt at 2.76 to 2.86", "Pt89": "9 Pt at 2.73 to 2.80", "Mo153": "Cl157 2.33, Cl158 2.36, Cl155 2.41, Cl156 2.51, Pt85 2.52, Pt98 2.75, Pt100 2.80", "Cl154": "Pt90 2.33"}, "bader_charges_e": {"Pt85": -0.18, "Pt89": -0.04, "Mo153": 1.7, "Cl154": -0.47}, "moments_muB": {"cell": -0.19, "Pt85": -0.01, "Pt89": -0.01, "Mo153": 1.15, "Cl154": 0.0}, "work_function_eV": 4.14, "dipole_e_Å": 1.57}, {"state": "the products on the surface", "energy_eV": -3.66, "lengths_Å": {"Mo153–Cl154": 4.26, "Mo153–Pt85": 2.72, "Cl154–Pt89": 3.84}, "height_of_its_Mo_above_the_undisturbed_layer's_highest_heavy_atom_Å": -2.6, "bonded_neighbours_Å": {"Pt85": "Mo153 2.72, 9 Pt at 2.74 to 2.86", "Pt89": "9 Pt at 2.75 to 2.81", "Mo153": "Cl157 2.32, Cl158 2.34, Cl155 2.40, Cl156 2.50, Pt98 2.47, Pt85 2.72, Pt100 2.89", "Cl154": "Pt90 2.33"}, "bader_charges_e": {"Pt85": -0.15, "Pt89": -0.05, "Mo153": 1.71, "Cl154": -0.45}, "moments_muB": {"cell": 0.19, "Pt85": 0.01, "Pt89": -0.01, "Mo153": 1.11, "Cl154": 0.0}, "work_function_eV": 4.1, "dipole_e_Å": 1.6}], "positions_Å": {"the reaction's top": "Pt81 5.55 6.37 12.85; Pt85 8.34 6.38 12.89; Pt89 9.73 4.00 12.72; Pt90 11.16 6.37 12.85; Pt98 6.95 8.79 12.85; Pt100 9.76 8.82 12.94; Mo153 8.24 7.71 15.02; Cl154 11.09 6.03 15.15; Cl155 10.14 9.16 15.36; Cl156 6.06 6.48 15.18; Cl157 8.51 6.79 17.15; Cl158 6.91 9.48 15.86"}}], "not_searched": ["No further reaction was searched, since in the learned potential the precursor reacts freely with the face itself."], "note_on_the_rates": "The bound precursor hardly leaves at these temperatures, so its metal is taken up however slowly it then reacts.", "rates": {"celsius": [250, 400, 550], "gas_pressure_Pa": 10, "log10_collisions_with_a_site_per_second": [4.1, 4.1, 4.0], "the_whole_molecule": {"vibrations": "estimated", "entropy_of_adsorption_J_per_mol_K_at_400_C_and_1_bar": -197, "desorption": {"log10_prefactor_per_second_at_400_C": 18.2, "arrhenius_activation_energy_eV_at_400_C": {"r²SCAN+rVV10": 3.64, "rev-vdW-DF2": 2.95, "optB88-vdW": 2.98}, "log10_rate_constant_per_second": {"r²SCAN+rVV10": [-16.9, -9.1, -4.1], "rev-vdW-DF2": [-10.3, -4.0, 0.1], "optB88-vdW": [-10.6, -4.2, -0.1], "spread": [6.6, 5.1, 4.2]}}, "log10_share_of_sites_taken_if_it_did_not_react": {"r²SCAN+rVV10": [0.0, 0.0, 0.0], "rev-vdW-DF2": [0.0, 0.0, 0.0], "optB88-vdW": [0.0, 0.0, 0.0], "spread": [0.0, 0.0, 0.0]}}, "reactions": [{"equation": "MoCl₅ → MoCl₄* + Cl*", "note": "By r²SCAN+rVV10 at 250 °C its product mostly falls back, so its rate rests on the assumed further step, and would be higher if that is quicker.", "vibrations": "from the clean face and estimated", "over_its_transition_state_from_the_bound_molecule": {"log10_prefactor_per_second_at_400_C": 13.2, "arrhenius_activation_energy_eV_at_400_C": {"r²SCAN+rVV10": 0.23, "rev-vdW-DF2": 0.22, "optB88-vdW": 0.17}, "log10_rate_constant_per_second": {"r²SCAN+rVV10": [11.0, 11.5, 11.8], "rev-vdW-DF2": [11.1, 11.5, 11.8], "optB88-vdW": [11.6, 12.0, 12.2], "spread": [0.6, 0.5, 0.4]}}, "log10_reverse_rate_constant_per_second": {"r²SCAN+rVV10": [11.4, 11.7, 11.8], "rev-vdW-DF2": [11.3, 11.6, 11.7], "optB88-vdW": [11.1, 11.4, 11.6], "spread": [0.3, 0.3, 0.2]}, "log10_rate_of_first_reaching_its_product_per_site_per_second": {"r²SCAN+rVV10": [4.1, 4.1, 4.0], "rev-vdW-DF2": [4.1, 4.1, 4.0], "optB88-vdW": [4.1, 4.1, 4.0], "spread": [0.0, 0.0, 0.0]}, "log10_rate_per_site_per_second": {"r²SCAN+rVV10": [-0.5, -0.2, 0.0], "rev-vdW-DF2": [-0.2, 0.0, 0.1], "optB88-vdW": [0.5, 0.5, 0.6], "spread": [1.0, 0.7, 0.6]}}]}}, "on_the_layer_with_one_molecule_missing": {"the_layer_alone": {"room_above_the_roomiest_site_Å": 6.0, "work_function_eV": 4.22, "dipole_e_Å": 1.47}, "binding": {"value": {"quantity": "adsorption energy of the whole precursor, which is negative where it binds", "eV": {"r²SCAN+rVV10": -3.62, "optB88-vdW": -2.91, "rev-vdW-DF2": -2.94}, "agreement": "The slab's 3 methods with dispersion agree on the sign, and span 0.71 eV, or 20% of r²SCAN+rVV10's value."}, "held_by": "bonding of its Mo to the face's Pt and bonding of its Cl to the face's Pt", "shortest_distances_Å": {"its Cl to the face's Pt": 2.39, "its Mo to the face's Pt": 2.52}, "height_of_its_Mo_above_the_undisturbed_layer's_highest_heavy_atom_Å": -2.6, "bader_charge_of_the_bound_molecule_e": -0.56, "notes": ["In optB88-vdW the atoms' moments differ much from r²SCAN+rVV10's in the bound precursor.", "In rev-vdW-DF2 the atoms' moments differ much from r²SCAN+rVV10's in the bound precursor."]}, "reactions": [{"sort": "scission of its Mo–Cl bond", "equation": "MoCl₅ → MoCl₄* + Cl*", "outcome": "DFT converged a saddle, which in the learned potential leads from the whole precursor to the products. On the way in between the inhibitors, the potential found no hump that lay above both its own top of the reaction and a level 1.1 eV under the gas.", "values": [{"quantity": "energy of the saddle, from the layer and the gas apart", "eV": {"r²SCAN+rVV10": -3.5, "optB88-vdW": -2.72, "rev-vdW-DF2": -2.68}, "agreement": "The slab's 3 methods with dispersion agree on the sign, and span 0.82 eV, or 23% of r²SCAN+rVV10's value."}, {"quantity": "barrier, from the bound precursor to the saddle", "eV": {"r²SCAN+rVV10": 0.12, "optB88-vdW": 0.19, "rev-vdW-DF2": 0.25}, "agreement": "The slab's 3 methods with dispersion span 0.13 eV, or 108% of r²SCAN+rVV10's value."}, {"quantity": "that top less the same reaction's on the clean face, each from its own reactants apart, in its own cell and at its own best site, which needn't be the same one", "eV": {"r²SCAN+rVV10": -0.4, "optB88-vdW": -0.37, "rev-vdW-DF2": -0.33}, "agreement": "The slab's 3 methods with dispersion agree on the sign, and span 0.07 eV, or 18% of r²SCAN+rVV10's value."}, {"quantity": "reaction energy with all the products on the surface, from the layer and the gas apart", "eV": {"r²SCAN+rVV10": -3.66, "optB88-vdW": -2.87, "rev-vdW-DF2": -2.83}, "agreement": "The slab's 3 methods with dispersion agree on the sign, and span 0.83 eV, or 23% of r²SCAN+rVV10's value."}], "states": [{"state": "the reaction's top", "energy_eV": -3.5, "lengths_Å": {"Mo127–Cl128": 3.48, "Cl128–Pt76": 2.32}, "height_of_its_Mo_above_the_undisturbed_layer's_highest_heavy_atom_Å": -2.4, "bonded_neighbours_Å": {"Pt76": "Cl128 2.32, 9 Pt at 2.73 to 2.88", "Mo127": "Cl131 2.30, Cl132 2.35, Cl130 2.43, Cl129 2.45, Pt77 2.49, Pt79 2.89", "Cl128": "Pt76 2.32"}, "bader_charges_e": {"Pt76": 0.14, "Mo127": 1.68, "Cl128": -0.43}, "moments_muB": {"cell": 0.35, "Pt76": -0.01, "Mo127": 1.6, "Cl128": 0.0}, "work_function_eV": 4.79, "dipole_e_Å": 0.96}, {"state": "the products on the surface", "energy_eV": -3.66, "lengths_Å": {"Mo127–Cl128": 5.27, "Cl128–Pt76": 2.41}, "height_of_its_Mo_above_the_undisturbed_layer's_highest_heavy_atom_Å": -2.4, "bonded_neighbours_Å": {"Pt76": "Cl128 2.41, 9 Pt at 2.69 to 2.91", "Mo127": "Cl131 2.28, Cl132 2.33, Cl130 2.44, Cl129 2.46, Pt77 2.50, Pt79 2.84", "Cl128": "Pt76 2.41, Pt86 2.47"}, "bader_charges_e": {"Pt76": 0.08, "Mo127": 1.69, "Cl128": -0.38}, "moments_muB": {"cell": 1.0, "Pt76": -0.01, "Mo127": 1.56, "Cl128": 0.0}, "work_function_eV": 4.74, "dipole_e_Å": 1.0}], "positions_Å": {"the reaction's top": "Pt76 0.00 6.39 12.89; Pt77 1.38 4.03 12.87; Pt79 2.78 1.56 12.92; Pt80 4.23 4.05 12.85; Pt97 -0.05 1.55 12.86; Mo127 1.92 3.19 15.14; Cl128 0.27 6.25 15.19; Cl129 -0.16 1.91 15.23; Cl130 4.06 4.35 15.23; Cl131 1.55 3.80 17.33; Cl132 3.07 1.15 15.36"}}], "not_searched": ["No further reaction was searched, since in the learned potential the precursor reacts freely with the face itself."], "note_on_the_rates": "The bound precursor hardly leaves at these temperatures, so its metal is taken up however slowly it then reacts.", "rates": {"celsius": [250, 400, 550], "gas_pressure_Pa": 10, "log10_collisions_with_a_site_per_second": [4.1, 4.1, 4.0], "the_whole_molecule": {"vibrations": "estimated", "entropy_of_adsorption_J_per_mol_K_at_400_C_and_1_bar": -197, "desorption": {"log10_prefactor_per_second_at_400_C": 18.2, "arrhenius_activation_energy_eV_at_400_C": {"r²SCAN+rVV10": 3.54, "rev-vdW-DF2": 2.85, "optB88-vdW": 2.83}, "log10_rate_constant_per_second": {"r²SCAN+rVV10": [-16.0, -8.3, -3.5], "rev-vdW-DF2": [-9.3, -3.2, 0.7], "optB88-vdW": [-9.1, -3.0, 0.8], "spread": [6.9, 5.3, 4.3]}}, "log10_share_of_sites_taken_if_it_did_not_react": {"r²SCAN+rVV10": [0.0, 0.0, 0.0], "rev-vdW-DF2": [0.0, 0.0, 0.0], "optB88-vdW": [0.0, 0.0, 0.0], "spread": [0.0, 0.0, 0.0]}}, "reactions": [{"equation": "MoCl₅ → MoCl₄* + Cl*", "note": "By r²SCAN+rVV10 at 250 °C its product mostly falls back, so its rate rests on the assumed further step, and would be higher if that is quicker, as when its parts move apart on the metal or one of them desorbs.", "vibrations": "from the clean face and estimated", "over_its_transition_state_from_the_bound_molecule": {"log10_prefactor_per_second_at_400_C": 13.2, "arrhenius_activation_energy_eV_at_400_C": {"r²SCAN+rVV10": 0.18, "rev-vdW-DF2": 0.31, "optB88-vdW": 0.25}, "log10_rate_constant_per_second": {"r²SCAN+rVV10": [11.5, 11.9, 12.1], "rev-vdW-DF2": [10.2, 10.9, 11.3], "optB88-vdW": [10.8, 11.3, 11.7], "spread": [1.3, 1.0, 0.8]}}, "log10_reverse_rate_constant_per_second": {"r²SCAN+rVV10": [11.0, 11.3, 11.5], "rev-vdW-DF2": [11.1, 11.4, 11.6], "optB88-vdW": [11.0, 11.4, 11.6], "spread": [0.1, 0.1, 0.1]}, "log10_rate_of_first_reaching_its_product_per_site_per_second": {"r²SCAN+rVV10": [4.1, 4.1, 4.0], "rev-vdW-DF2": [4.1, 4.1, 4.0], "optB88-vdW": [4.1, 4.1, 4.0], "spread": [0.0, 0.0, 0.0]}, "log10_rate_per_site_per_second": {"r²SCAN+rVV10": [0.5, 0.6, 0.6], "rev-vdW-DF2": [-0.9, -0.5, -0.3], "optB88-vdW": [-0.2, 0.0, 0.1], "spread": [1.4, 1.1, 0.9]}}]}}, "run_times": ["annealing of the layer with the learned potential PET-MAD and D3(BJ), 2 runs (126 to 152 atoms): 321 to 369 s each on 16 vCPUs (AMD EPYC).", "search for the precursor's poses on the layer with the learned potential PET-MAD and D3(BJ), 2 runs (132 to 158 atoms): 576 to 1,264 s each on 16 vCPUs (AMD EPYC).", "search for the precursor's reaction in the layer with the learned potential PET-MAD and D3(BJ), 2 runs (132 to 158 atoms): 2,936 to 3,658 s each on 16 vCPUs (AMD EPYC).", "r²SCAN+rVV10 relaxation of a molecule in the DFT code, with the learned potential PET-MAD choosing the steps (6 atoms): 93 s on 8 vCPUs (AMD EPYC).", "r²SCAN+rVV10 single point of a molecule in the DFT code, with a search for lower electronic states (6 atoms): 97 s on 8 vCPUs (AMD EPYC).", "r²SCAN+rVV10 relaxation, with the learned potential PET-MAD choosing the steps, 5 runs (132 to 158 atoms): 768 to 3,029 s each on 32 vCPUs (AMD EPYC, Intel Xeon).", "anneals by molecular dynamics, and relaxations with a learned potential, and not DFT, 4 runs (132 to 158 atoms): 190 to 211 s each on one shared H100.", "r²SCAN+rVV10 single point, with a search for lower electronic states, 6 runs (132 to 158 atoms): 608 to 2,131 s each on 32 vCPUs (AMD EPYC, Intel Xeon).", "r²SCAN+rVV10 relaxation, with the learned potential PET-MAD choosing the steps, 2 runs (126 to 152 atoms): 115 to 235 s each on 16 vCPUs (AMD EPYC, Intel Xeon).", "r²SCAN+rVV10 single point, with a search for lower electronic states, 2 runs (126 to 152 atoms): 2,012 to 6,114 s each on 16 vCPUs (AMD EPYC, Intel Xeon).", "r²SCAN+rVV10 search for a saddle in the DFT code, with the learned potential PET-MAD choosing the steps, 3 runs (132 to 158 atoms): 996 to 4,099 s each on 32 vCPUs (AMD EPYC, Intel Xeon).", "rev-vdW-DF2 single point, with a search for lower electronic states, 2 runs (126 to 152 atoms): 973 to 1,089 s each on 16 vCPUs (AMD EPYC, Intel Xeon).", "optB88-vdW single point, with a search for lower electronic states, 2 runs (126 to 152 atoms): 826 to 2,342 s each on 16 vCPUs (AMD EPYC, Intel Xeon).", "rev-vdW-DF2 single point of a molecule in the DFT code, with a search for lower electronic states (6 atoms): 44 s on 8 vCPUs (AMD EPYC).", "optB88-vdW single point of a molecule in the DFT code, with a search for lower electronic states (6 atoms): 38 s on 8 vCPUs (AMD EPYC).", "rev-vdW-DF2 single point, with a search for lower electronic states, 6 runs (132 to 158 atoms): 279 to 791 s each on 32 vCPUs (AMD EPYC, Intel Xeon).", "optB88-vdW single point, with a search for lower electronic states, 6 runs (132 to 158 atoms): 354 to 1,078 s each on 32 vCPUs (AMD EPYC, Intel Xeon)."]}